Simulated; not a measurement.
{"formula": "C8H4Br3N", "space_group": "P2_1/c", "property": "relaxed structure and formation energy", "method": {"name": "r²SCAN+rVV10", "program": "dft", "known_error": "On molecular and organic crystals with hydrogen in our tests, none with a Hubbard U, it put 14 formation energies 0.1 eV per atom below their measured enthalpies, and made volumes 5% too small, on average. Its competing phases and elements may have used any of our builds. Put on one zero, their energies agreed within 0.13 meV per atom in nine of ten, but about one magnetic run in fifty ended in another state."}, "notes": ["A learned potential took the relaxation's first steps, and DFT finished it. No distortion of lower symmetry was looked for, except any that an order of spins or orbitals brings, so the crystal may be unstable against one.", "The hull is built from a list of measured and predicted phases of these elements, in the same method. Most of those were relaxed by a learned potential and then loosely by DFT, which in a few left the potential's cell as it was.", "The formation energy leaves out zero-point energy, which matters with so much hydrogen, and in our tests those of compounds rich in N–H bonds lay 0.06 to 0.19 eV per atom below their measured enthalpies.", "The cohesive energy is relative to free atoms, and not to free molecules.", "An organic compound can lie far above the hull and still keep, since its bonds change only over high barriers.", "The groups are judged by their atoms' distances, and leave out bonds to metals.", "A label such as C1 counts that element's sites, in the structure's order.", "The formation energy is relative to graphite, H₂ molecules, N₂ molecules and solid Br₂.", "Our list of phases has no other structure of this formula, so none was compared.", "In a crystal of molecules, the gap in r²SCAN+rVV10 was typically 35 to 45% narrower than by G₀W₀ in our tests."], "structure": {"cell": {"a": 8.843, "b": 6.018, "c": 16.767, "beta": 91.55}, "sites": [["C", "4e", 0.0417, 0.2277, 0.3112], ["C", "4e", 0.0535, 0.6719, 0.9024], ["C", "4e", 0.0791, 0.0468, 0.6025], ["C", "4e", 0.0834, 0.6527, 0.1479], ["C", "4e", 0.1719, 0.0999, 0.3167], ["C", "4e", 0.1781, 0.5965, 0.8622], ["C", "4e", 0.2246, 0.0679, 0.5694], ["C", "4e", 0.3105, 0.6101, 0.0939], ["H", "4e", 0.0391, 0.12, 0.7768], ["H", "4e", 0.0604, 0.6778, 0.4379], ["H", "4e", 0.2613, 0.6139, 0.6669], ["H", "4e", 0.426, 0.6518, 0.0814], ["N", "4e", 0.2249, 0.7422, 0.1418], ["Br", "4e", 0.2861, 0.1938, 0.0061], ["Br", "4e", 0.3431, 0.1997, 0.2608], ["Br", "4e", 0.361, 0.7572, 0.8754]], "relaxed_in": "r²SCAN+rVV10", "before_relaxation": {"source": "a measured one from the Crystallography Open Database", "space_group": "P2_1/c", "cell": {"a": 8.869, "b": 6.089, "c": 16.885, "beta": 91.44}, "sites": [["C", "4e", 0.0419, 0.2202, 0.3125], ["C", "4e", 0.0525, 0.6744, 0.902], ["C", "4e", 0.0783, 0.0497, 0.6025], ["C", "4e", 0.0825, 0.6471, 0.147], ["C", "4e", 0.1704, 0.0942, 0.3172], ["C", "4e", 0.1766, 0.6015, 0.862], ["C", "4e", 0.2243, 0.0703, 0.5696], ["C", "4e", 0.3096, 0.6039, 0.0933], ["H", "4e", 0.0384, 0.1476, 0.7826], ["H", "4e", 0.0565, 0.6933, 0.4318], ["H", "4e", 0.2549, 0.6418, 0.6629], ["H", "4e", 0.4113, 0.6303, 0.0796], ["N", "4e", 0.2239, 0.7354, 0.1403], ["Br", "4e", 0.2855, 0.1953, 0.0063], ["Br", "4e", 0.3405, 0.1915, 0.2612], ["Br", "4e", 0.3571, 0.7623, 0.8726]]}}, "values": {"formation_energy_eV_per_atom": 0.065, "energy_above_hull_meV_per_atom": 298, "cohesive_energy_eV_per_atom": 4.95, "band_gap_eV": 3.14, "gap_is_direct": false, "least_direct_gap_eV": 3.2, "density_g_per_cm3": 2.64, "volume_Å3_per_atom": 13.94, "magnetic_order": "none", "covalent_groups_of_non_metals_per_formula_unit": {"C8H4Br3N": 1}, "dimensions_of_bonding": 0, "is_polar": false, "nearest_neighbours_Å": {"H–N": 1.01, "C–H": 1.08, "C–C": 1.37, "C–N": 1.37, "C–Br": 1.87}, "neighbours": {"C1 and C2": "1 H at 1.08 Å and 2 C at 1.38 to 1.39 Å (C–C–C 117 to 118°)", "C3": "3 C (1 at 1.39 and 2 at 1.42 Å)", "C4": "1 N at 1.37 Å and 2 C at 1.39 and 1.42 Å", "C5, C6 and C7": "2 C at 1.37 to 1.42 Å (108 to 121° apart) and 1 Br at 1.87 to 1.90 Å", "C8": "1 H at 1.08 Å, 1 C at 1.37 Å and 1 N at 1.37 Å (C–C–N 109°)", "H1, H2 and H4": "1 C at 1.08 Å", "H3": "1 N at 1.01 Å, facing 1 Br at 2.55 Å (N–H···Br 166°)", "N": "1 H at 1.01 Å and 2 C at 1.37 Å (C–N–C 110°)", "Br1, Br2 and Br3": "1 C at 1.87 to 1.90 Å"}, "lowest_mixture_of_other_formulas": [{"formula": "NH4Br3", "space_group": "Pnma", "share_of_atoms": 0.5, "formation_energy_eV_per_atom": -0.467, "structure_is_by_analogy": true}, {"formula": "C", "share_of_atoms": 0.5}], "energy_above_that_mixture_meV_per_atom": 298}, "measured": ["Measured at 150 K: a = 8.869 Å, b = 6.089 Å, c = 16.885 Å and β = 91.44° (Parsons et al., Organic & biomolecular chemistry, 2011; COD 7151945). The relaxed volume is 2.1% smaller. In the measured cell, the relaxed fractional coordinates put every atom but H within 0.07 Å of its measured place, and every H within 0.20 Å. A measured place of H is often rough, above all where it was found with X-rays, which hardly see H and put it too near the atom that it is bonded to."], "notes_on_the_results": {"notes": ["The strongest bonds, judged by their lengths, form separate C₈H₄NBr₃ groups, and the shortest contact between those is H–Br at 2.55 Å. Between atoms other than H it is C–C at 3.46 Å.", "No moments survive from a start with parallel spins.", "The band gap is indirect, from Γ to the zone-boundary point k = (0, 0.5, 0). The least direct gap lies at a point near k = (0, 0.47, 0). Here k is in the reciprocal axes of the conventional cell."]}, "run_times": {"relaxation_and_ground_state": ["The learned potential PET-MAD, first guess at the structure, which DFT may not use (64 atoms): 39 s on 4 vCPUs (AMD EPYC).", "r²SCAN+rVV10 single point (64 atoms, 12 k-points, spin-polarised): 15 s on 16 vCPUs (AMD EPYC).", "r²SCAN+rVV10 relaxation, 2 runs (64 atoms): 15 s (48 k-points, 2 steps) and 20 s (12 k-points, 10 steps) on 16 vCPUs (AMD EPYC).", "r²SCAN+rVV10 single point with band energies, 3 runs (64 atoms, 12 k-points): from 12 s (bands at 9 k-points) to 44 s (bands at 32 k-points) on 16 vCPUs, summing to 74 s.", "Together these used 36 vCPU-minutes."]}}